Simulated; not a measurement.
{"formula": "In6S7", "space_group": "P2_1/m", "property": "Seebeck coefficient against doping and temperature", "of": {"carriers": "electrons"}, "method": {"name": "Boltzmann equation at a constant relaxation time, on r²SCAN's bands with spin–orbit coupling", "program": "The DFT code and BoltzTraP2 26.3.1", "known_error": "In our tests on 18 doped crystals with gaps under 1 eV in r²SCAN, it missed 76 measured coefficients by 24 μV/K in the median, and nine in ten by under 100. Our checks add no k-points between the lines that a note describes, so a value can occasionally be off by several times what they show, above all where many bands cross near an edge, as in a supercell."}, "notes": ["Each mass is that of one parabolic band with as many electrons and the same conductivity or Seebeck coefficient. Those are of the electrons alone, and count the undoped crystal's own among them.", "The values without an axis are for grains of all orientations side by side. In so low a symmetry the axes are the conductivity's principal ones, which are found anew at each doping and temperature.", "While one sign of carrier conducts, the coefficient depends on how the relaxation time changes with energy, and not on its length. The second set of values has scattering in proportion to the density of states, which in doped crystals missed measurements by more, nearly always falling short, and sometimes had the wrong sign.", "Doping only moves the Fermi level in the static crystal's bands, which is crude at 10²¹ per cm³. Phonon drag and polarons are left out, and whether the crystal can be so doped or so heated isn't calculated."], "caution": "Some of these results are doubtful; see the notes after them.", "structure": {"cell": {"a": 9.168, "b": 3.906, "c": 17.39, "beta": 101.98}, "sites": [["In", "2e", 0.0239, 0.25, 0.1035], ["In", "2e", 0.0711, 0.25, 0.6238], ["In", "2e", 0.327, 0.25, 0.9689], ["In", "2e", 0.4719, 0.25, 0.7768], ["In", "2e", 0.6442, 0.25, 0.4531], ["In", "2e", 0.8172, 0.25, 0.6875], ["S", "2e", 0.1163, 0.25, 0.8485], ["S", "2e", 0.1671, 0.25, 0.4971], ["S", "2e", 0.2381, 0.25, 0.2286], ["S", "2e", 0.537, 0.25, 0.0894], ["S", "2e", 0.5583, 0.25, 0.5898], ["S", "2e", 0.7511, 0.25, 0.324], ["S", "2e", 0.8313, 0.25, 0.9675]], "relaxed_in": "r²SCAN", "starting_structure": "a measured one from the Crystallography Open Database"}, "values": {"net_doping_per_cm3": [1e+18, 1e+19, 1e+20, 1e+21], "seebeck_coefficient_microvolt_per_K": {"300 K": [-408, -223, -107, -30], "600 K": [-435, -348, -181, -57], "900 K": [-127, -336, -231, -78]}, "seebeck_coefficient_with_scattering_by_density_of_states_microvolt_per_K": {"300 K": [-340, -149, -26, -18], "600 K": [-332, -244, -88, -30], "900 K": [-25, -223, -140, -42]}, "seebeck_coefficient_by_axis_microvolt_per_K": {"best conducting": {"300 K": [-407, -222, -104, -36], "600 K": [-462, -348, -183, -69], "900 K": [-183, -357, -240, -96]}, "second": {"300 K": [-395, -210, -107, -30], "600 K": [-447, -345, -192, -52], "900 K": [42, -375, -240, -66]}, "third": {"300 K": [-431, -245, -113, -10], "600 K": [-372, -352, -164, -23], "900 K": [-250, -247, -198, -37]}}, "conductivity_over_relaxation_time_1e18_per_ohm_m_s": {"300 K": [0.065, 0.64, 5.5, 37], "600 K": [0.067, 0.55, 5.0, 36], "900 K": [0.31, 0.57, 4.5, 34]}, "conductivity_over_relaxation_time_by_axis_1e18_per_ohm_m_s": {"best conducting": {"300 K": [0.092, 0.9, 7.5, 55], "600 K": [0.091, 0.76, 6.9, 55], "900 K": [0.4, 0.79, 6.4, 54]}, "second": {"300 K": [0.065, 0.62, 4.9, 41], "600 K": [0.059, 0.49, 4.6, 38], "900 K": [0.3, 0.51, 4.3, 35]}, "third": {"300 K": [0.038, 0.39, 4.1, 15], "600 K": [0.051, 0.39, 3.5, 15], "900 K": [0.24, 0.41, 2.9, 14]}}, "undoped_seebeck_coefficient_microvolt_per_K": {"300 K": -72, "600 K": -61, "900 K": -74}, "undoped_seebeck_coefficient_with_scattering_by_density_of_states_microvolt_per_K": {"300 K": -120, "600 K": 2, "900 K": 18}, "undoped_seebeck_coefficient_by_axis_microvolt_per_K": {"best conducting": {"300 K": -279, "600 K": -162, "900 K": -131}, "second": {"300 K": 225, "600 K": 153, "900 K": 96}, "third": {"300 K": -199, "600 K": -214, "900 K": -211}}, "undoped_conductivity_over_relaxation_time_1e18_per_ohm_m_s": {"300 K": 0.00014, "600 K": 0.037, "900 K": 0.31}, "undoped_conductivity_over_relaxation_time_by_axis_1e18_per_ohm_m_s": {"best conducting": {"300 K": 0.00017, "600 K": 0.044, "900 K": 0.38}, "second": {"300 K": 0.00016, "600 K": 0.04, "900 K": 0.31}, "third": {"300 K": 9.9e-05, "600 K": 0.027, "900 K": 0.22}}, "undoped_carriers_of_each_sign_per_cm3": {"300 K": 1200000000000000.0, "600 K": 3.5e+17, "900 K": 3.5e+18}, "fermi_level_above_the_conduction_band_bottom_eV": {"300 K": [-0.05, 0.01, 0.12, 0.37], "600 K": [-0.17, -0.06, 0.09, 0.36], "900 K": [-0.23, -0.15, 0.04, 0.35]}, "conductivity_mass_in_electron_masses": {"300 K": [0.43, 0.44, 0.51, 0.76], "600 K": [0.51, 0.52, 0.56, 0.78], "900 K": [0.59, 0.59, 0.62, 0.82]}, "seebeck_mass_in_electron_masses": {"300 K": [0.51, 0.54, 0.84, 1.0], "600 K": [0.74, 0.75, 0.88, 0.96], "900 K": [0.85, 0.86, 0.9, 0.9]}, "highest_power_factor_over_relaxation_time_1e10_W_per_m_K2_s": {"300 K": 6.5, "600 K": 18, "900 K": 29}, "doping_at_that_power_factor_per_cm3": {"300 K": 1e+20, "600 K": 2e+20, "900 K": 3e+20}, "seebeck_coefficient_at_that_power_factor_microvolt_per_K": {"300 K": -92, "600 K": -132, "900 K": -150}, "with_a_coefficient_of_at_least_100_microvolt_per_K": {"highest_power_factor_over_relaxation_time_1e10_W_per_m_K2_s": {"300 K": 6.4}, "doping_at_that_power_factor_per_cm3": {"300 K": 1e+20}, "seebeck_coefficient_at_that_power_factor_microvolt_per_K": {"300 K": -101}}, "gap_of_these_bands_eV": 0.46}, "ground_state": {"method": "r²SCAN", "program": "dft", "energy_above_hull_meV_per_atom": 23, "magnetic_order": "none"}, "notes_on_the_results": {"notes": ["The undoped crystal's own electrons and holes change the coefficient by 10 μV/K or more up to 10¹⁸ per cm³ at 600 K and up to 10¹⁹ at 900 K, and the second set's often at heavier doping and lower temperature too. Those values hang on the gap, and on giving electrons and holes the same relaxation time. r²SCAN usually makes a gap too narrow. HSE06 gives these bands a gap of 0.81 eV.", "The bands have a gap of 0.46 eV, against a gap of 0.46 eV without spin–orbit coupling.", "The sums count the calculated bands' states within 1.2 eV of the band edges, with BoltzTraP2's limit on the Fermi function's argument (fd._FD_XMAX) set to 60. For the second set, our script finds the mean squared velocity at each energy in bins of 0.005 meV, on up to eight randomly shifted k-meshes.", "BoltzTraP2 interpolated the bands from 579 k-points that symmetry leaves distinct, and misses further points near the edges by about 1 meV. The crystal's lattice planes lie up to 17.0 Å apart, so each k-point near a band edge was put on a line of 16 across the zone, at right angles to those planes. As a check, the sums were repeated with lines of half as many, and with a Fourier series that is smoother from one line to the next, each time with other random shifts. That changes the given tables of Seebeck coefficients and conductivities by 2% or less, with a coefficient's size taken as at least 86 μV/K and at most 500.", "The undoped values hang on the gap, and the coefficient above all on the assumption that electrons and holes have the same relaxation time. At 600 and 900 K the two sets disagree even in its sign, so the bands alone don't settle it. At 300 K they hold only for a perfect crystal, since a real one's defects can outnumber so few carriers.", "The highest power factor is sought among the dopings of 10¹⁷ to 10²¹ per cm³ that give the coefficient the carriers' own sign, and leave the Fermi level within 0.5 eV of the gap. At 300 K its coefficient is under 100 μV/K in size, so the carriers' own conduction of heat would leave a poor thermoelectric.", "The remaining notes are on the crystal's structure and ground state.", "In r²SCAN, a gap as narrow as this crystal's is often half the real one, or less."]}, "run_times": {"this_property": ["r²SCAN+SOC single point with band energies, 6 runs (26 atoms, 36 k-points): from 48 s (bands at 25 k-points) to 9.4 min (bands at 148 k-points) on 16 vCPUs, summing to 19 min.", "BoltzTraP2, band interpolation and Boltzmann transport, 3 runs (26 atoms, 8 bands): from 6 s (295 irreducible k-points) to 18 s (579 irreducible k-points) on 4 vCPUs (AMD EPYC), summing to 40 s.", "Together these used 5.2 vCPU-hours."]}}